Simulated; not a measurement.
{"formula": "Na3BaEu2BiSb2", "space_group": "Amm2", "property": "magnetic ground state among collinear orders", "method": {"name": "r²SCAN+rVV10", "program": "dft", "known_error": "On compounds whose moments are Eu's in our tests, it told rightly whether a magnet has a net moment or is an antiferromagnet in 40 of 65, gave a net moment to 25 of the 51 antiferromagnets, and gave moments to all 6 that have no magnetic order. Its competing phases and elements may have used any of our builds. Put on one zero, their energies agreed within 0.13 meV per atom in nine of ten, but about one magnetic run in fifty ended in another state."}, "notes": ["The moments are spins alone, and a site's is that within a sphere whose radius is about 0.4 of its atom's shortest bond.", "The values with spin–orbit coupling rest on a further run, with no atom moved and the spins started along c. All the others leave it out.", "r²SCAN can make the volume of a compound of divalent Eu 5% too small.", "r²SCAN puts europium's filled 4f states too high, so the real gap may be much wider than r²SCAN's.", "The ground state's two gaps alone don't show whether spin–orbit coupling has inverted the bands.", "With spin–orbit coupling a gap in r²SCAN+rVV10 is usually too narrow, unless the bands are inverted, so it needn't be nearer the real one than the gap without."], "caution": "Some of these results are doubtful; see the notes after them.", "structure": {"cell": {"a": 4.899, "b": 14.488, "c": 8.131}, "sites": [["Na", "2a", 0, 0, 0], ["Na", "4d", 0, 0.1218, 0.3661], ["Ba", "2b", 0.5, 0, 0.6743], ["Eu", "4e", 0.5, 0.2102, 0.0389], ["Bi", "2b", 0.5, 0, 0.234], ["Sb", "4d", 0, 0.1732, 0.7498]], "relaxed_in": "r²SCAN+rVV10", "starting_structure": "a calculated one from the Open Quantum Materials Database"}, "values": {"magnetic_order": "antiferromagnetic", "kind_of_order_is_decided_in_this_method": false, "net_moment_μB_per_formula_unit": 0.0, "site_moments_μB": {"Eu": [6.97, -6.97]}, "with_spin_orbit": {"sizes_of_spin_moments_μB": {"Eu": 6.94}}, "without_it_on_the_same_k_points": {"sizes_of_spin_moments_μB": {"Eu": 6.97}}, "list_of_orders": [{"order": "the ground state's order (spins opposed in none of the Eu–Eu pairs at 4.23 Å, all at 4.90 Å and all at 6.09 Å)", "energy_meV_per_magnetic_atom": -0.7}, {"order": "spins opposed in none of the Eu–Eu pairs at 4.23 Å, none at 4.90 Å and all at 6.09 Å", "energy_meV_per_magnetic_atom": -0.7}, {"order": "spins opposed in none of the Eu–Eu pairs at 4.23 Å, all at 4.90 Å and none at 6.09 Å", "energy_meV_per_magnetic_atom": -0.3}, {"order": "parallel spins", "energy_meV_per_magnetic_atom": 0}, {"order": "spins opposed in all of the Eu–Eu pairs at 4.23 Å, none at 4.90 Å and all at 6.09 Å", "energy_meV_per_magnetic_atom": 1.4}]}, "ground_state": {"method": "r²SCAN+rVV10", "program": "dft", "energy_above_hull_meV_per_atom": 8}, "notes_on_the_results": {"notes": ["By their coarse meshes of k-points, the list's energies can be several meV off.", "The magnetic order is undecided, since the lowest states are too close to rank with confidence. One of them has a net moment of 14.0 μB per formula unit, and the values are for another. Spins are parallel out to 4.23 Å, and opposed in all of the Eu–Eu pairs at 4.90 Å and in all at 6.09 Å.", "This is the lowest state found from 12 collinear starts. The list's distances and energies, per Eu, are from rougher runs with fewer k-points, on the structure relaxed from parallel spins. With the full k-points, and relaxed only where that promised a gain, this state lies 0.7 meV per Eu below parallel spins. Relaxing this order promised next to no gain, so its structure is the one to which the parallel start relaxed. The gap depends on the order: in r²SCAN+rVV10 and on the same k-points, another state, with a net moment of 14.0 μB per formula unit, has no gap. The list leaves out further states, from +0.6 up."]}}